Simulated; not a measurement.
{"formula": "C", "space_group": "Fd-3m", "property": "the elastic constants, and the bulk, shear and Young's moduli", "method": {"name": "small strains, starting from the crystal as relaxed in MS2", "program": "VASP 6.6.1", "run_in": "MS2", "as_run": ["VASP strained the relaxed crystal, in MS2."], "in_general": "The cell is strained slightly along each independent direction, its atoms are relaxed, and the elastic constants are read from the stresses, in the ground state's own method and magnetic order. The moduli are Hill's means for a dense polycrystal at 0 K. They say how a perfect crystal gives at first, and nothing of when it yields or breaks. Our DFT code, VASP or ABINIT gives the forces and stresses, and our own scripts fit the constants to them. Outside our DFT code they also relax the atoms, and they correct VASP's stress for its cutoff."}, "notes": ["VASP strained the relaxed crystal, in MS2."], "values": {"bulk_modulus_in_GPa": 466, "shear_modulus_in_GPa": 554, "Young's_modulus_in_GPa": 1191}, "structure": {"origin_choice": 2, "cell": {"a": 3.551}, "sites": [["C", "8a", 0.125, 0.125, 0.125]], "relaxed_in": "MS2", "starting_structure": "a measured one from the Crystallography Open Database"}, "notes_on_the_results": {"notes": ["Elastic constants in GPa (atoms relaxed under strains of about 1%): C₁₁ = 1125, C₁₂ = 137, C₄₄ = 598.", "A polycrystal, by Hill's mean: bulk modulus 466 GPa, shear modulus 554 GPa, Young's modulus 1191 GPa, Poisson's ratio 0.07."]}, "run_times": {"this_calculation": ["The learned potential PET-OMat, finite-difference Hessian to precondition DFT's relaxation, 2 runs (2 atoms): 10 to 13 s each on 4 vCPUs (Intel Xeon).", "VASP, MS2 relaxation in a fixed cell for the elastic constants, 2 runs (2 atoms, 12×12×12 k-mesh, 3 steps): 45 to 46 s each on 4 vCPUs (AMD EPYC).", "Together these used 7.6 vCPU-minutes."]}}